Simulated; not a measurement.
{"formula": "Sc3PdAl12", "space_group": "P4/mmm", "property": "optical response and colour of a metal", "method": {"name": "r²SCAN", "program": "dft", "known_error": "In our tests on 21 metals, its reflectance near 633 nm missed the measured one by 4 percentage points in the median, but by 19 to 28 in copper, TiN and AuAl₂, and in an earlier test by 38 in VN."}, "notes": ["The spectrum is that of independent particles, without local fields or spin–orbit coupling. The free electrons' damping isn't calculated, but taken as 0.1 eV. The transitions between bands are smeared by 0.1 eV, and their lifetimes, which would smooth peaks and dips, are left out.", "A reflectance is a flat surface's at normal incidence, and the colour is that of its mirror reflection in daylight. They and ε are means over polarisations. The film is free-standing and has that mean ε, and the sunlight is AM1.5G. The sphere is far smaller than the wavelength, and a value for a range is a mean over photon energy.", "The lowest plasmon is taken as the first energy at which ε₁ rises through zero with an ε₂ under 2, or under 5 if that zero is sharp. The strongest peak of energy loss can lie far higher. Over 8 eV ε₁ often grazes zero, so the plasmon can be many eV wide, and another zero could have counted. Its energy hasn't been tested against measurement."], "values": {"unscreened_plasma_energy_of_free_electrons_eV": 4.36, "least_unscreened_plasma_energy_over_polarisations_eV": 3.05, "polarisation_of_plasmon_and_onset": "across c", "lowest_plasmon_eV": 15.67, "interband_onset_eV": null, "reflectance_percent": {"450 nm": 61, "550 nm": 63, "633 nm": 64, "650 nm": 64}, "permittivity_at_633_nm": {"ε1": -3.9, "ε2": 33}, "interband_ε2": {"0.5 eV": 49, "0.75 eV": 38, "1 eV": 38, "1.25 eV": 43, "1.5 eV": 44, "2 eV": 32, "3 eV": 19, "5 eV": 9.2}, "plasmonic_quality_−ε1/ε2_at_633_nm": 0.12, "colour_CIELAB": {"L*": 84, "a*": -1, "b*": 2, "C*": 2}, "sunlight_absorbed_by_an_opaque_piece_percent": 36, "daylight_through_a_10_nm_film_percent": 14, "width_of_hyperbolic_range_eV": 0.0, "absorption_of_a_small_sphere_in_water_um2_per_um3": {"400 to 700 nm": 11, "700 to 1350 nm": 3.4}, "mean_interband_ε2_from_800_to_2500_nm": 41}, "structure": {"cell": {"a": 4.053, "c": 16.152}, "sites": [["Sc", "1a", 0, 0, 0], ["Sc", "2g", 0, 0, 0.2538], ["Pd", "1b", 0, 0, 0.5], ["Al", "1c", 0.5, 0.5, 0], ["Al", "1d", 0.5, 0.5, 0.5], ["Al", "2h", 0.5, 0.5, 0.2556], ["Al", "4i", 0, 0.5, 0.1273], ["Al", "4i", 0, 0.5, 0.3849]], "relaxed_in": "r²SCAN", "starting_structure": "a calculated one from the Alexandria database"}, "ground_state": {"method": "r²SCAN", "program": "dft", "energy_above_hull_meV_per_atom": 50, "magnetic_order": "none"}, "notes_on_the_results": {"notes": ["The free electrons' plasma energy is 4.36 eV (4.9 across c and 3.1 along c). The plasmon is given for light polarised across c, where the crystal conducts best. That polarisation's ε₁ first rises through zero at 1.00 eV, but with an ε₂ of 29 that is too damped to count as a plasmon. The lowest zero that is sharp, or has little loss, is the plasmon at 15.67 eV.", "Up to 8 eV, the mean ε₂ of the transitions between bands has a local peak of 46 at 1.4 eV. For light polarised across c, the ε₂ of the transitions between bands is already over 1 at 0.3 eV, the lowest energy that is looked at, so no onset is given. A clear window, in which it stays under 1 just above the plasmon, is looked for only where the plasmon lies under 5 eV.", "At 633 nm, by axis, ε is 0.13 + 35i across c and −12 + 30i along c. Depending on the polarisation, it reflects 62% across c and 68% along c, a contrast of 6 points.", "The absorption of a small sphere of it in water has no strong, clear peak between 0.5 and 5 eV, but rises to 55 μm² per μm³ by 5 eV. The sphere's plasmon needs ε₁ near −3.5 and a small ε₂.", "From 1.42 eV to 1.96 eV, ε₁ is negative for one polarisation and positive for another, and that is the widest of several such stretches. But to count as hyperbolic it has to be larger in size than ε₂ in both, and no such range is 0.05 eV wide. Within that stretch it comes nearest at 1.54 eV, where ε is 6.0 + 36i across c and −9.5 + 58i along c."]}, "run_times": {"this_property": ["r²SCAN single point with independent-particle optics (16 atoms, 256 k-points, 128-point k-mesh for the optics, 145 bands, k·p interpolation between the k-points): 79 s on 4 vCPUs (AMD EPYC)."]}}